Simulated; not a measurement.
{"property": "core-level binding energies and their shifts (XPS)", "surface": "bare Si₀.₅Ge₀.₅(100), with buckled dimers (p(2×2))", "species": "RuCp2 (bis(cyclopentadienyl)ruthenium), adsorbed whole. Its Ru is bonded to 1 Ge and 1 Si of the surface; 1 of its C is bonded to 1 Ge of the surface; 1 of its C is bonded to 1 Si of the surface. Within the adsorbate 2 Ru–C bonds opened.", "structure_from": "r²SCAN+rVV10 in our DFT code relaxed it, after a search with a learned potential. It's the lowest structure found in which the adsorbate stays whole, and its reactions, which may lead lower, weren't searched for. In that functional it lies at -1.94 eV from the clean slab and the free adsorbate.", "series": ["Core levels after adsorption of compounds of Ru on bare Si₀.₅Ge₀.₅(100), with buckled dimers (p(2×2)), changing the ligands", "Core levels after adsorption of the compounds MCp2 on bare Si₀.₅Ge₀.₅(100), with buckled dimers (p(2×2)), changing the central atom M", "Core levels after adsorption of RuCp2 on the bare (100) faces of group IV, changing the crystal", "Core levels after adsorption of RuCp2 on Si₀.₅Ge₀.₅(100), changing how the surface is ended"], "slab": "The slab was cut from the bulk crystal, with 7 atomic layers and an H-capped back. The lowest 2 layers and their H are held. Here its cell has 28 Si, 28 Ge, 26 H, Ru and 10 C in all, on 1.22 nm², which makes 0.82 of the added species per nm². The alloy is one random arrangement, with each layer half Ge and every dimer Si–Ge, whereas Ge gathers at a real face.", "definition": "A binding energy is the energy that takes one electron out of that atom's core shell, with the other electrons relaxed and the nuclei held, as in the main line of an X-ray photoelectron spectrum (XPS). It counts from the clean face's vacuum level, with the substrate's own lines held where they are on the clean face, as spectra are aligned in practice. A measured spectrum counts from the sample's Fermi level, and so lies several eV lower, so it's the distances between the lines here, the substrate's included, that compare with one. A shift is this line less the other, so that a positive one is a higher binding energy. Its initial-state part is the change in the depth of the shell's Kohn–Sham level without a hole, and its final-state part is the rest, which is negative where the hole is better screened. Satellites, multiplets and vibrations are left out.", "method": "Plane-wave PAW DFT in VASP 6.6.1, in r²SCAN, HSE06 and PBEsol, all on that one structure, with a cutoff of 450 eV, real-space projectors, Gaussian smearing of 0.05 eV, a shifted 2×2 mesh, and the Coulomb kernel cut off across the vacuum. The PAW files are Si_GW, Ge_d, H, Ru and C. Each energy is the difference of two self-consistent total energies, with and without the hole (ΔSCF). The hole is spherical and has no spin, and the rest of the core is frozen. The runs have no spin. The electron leaves the slab. Our own classical correction turns the thin slab, with a hole in every cell, into a thick solid with one hole. It treats the hole as a charge in a layered dielectric (after Komsa and Pasquarello, Phys. Rev. Lett. 110, 095505, 2013), whose permittivity is the slab's own answer to a field in r²SCAN. With a hole the bands' fillings are held, with few or no empty bands, so VASP's warnings of too few bands and of their order are expected. The energy is minimised until a step gains under 3 meV, or for at most 16 steps (twice, if those still gain over 30), in PBEsol from the ground state's orbitals, and then in each other functional from the last one's. That aims at the state which grows out of the ground state, though where the hole pulls an empty level down, electrons can drift into it. Ge's 3d shell is in the valence, so a hole in its 3p shell stands in for one in 3d. HSE06 took one point of that mesh, plus r²SCAN's change from there to the whole mesh. Charges are Bader's, from critic2, and count the hole's own. They're only a rough guide to a shift, since a hole makes its atom's basin swell, and the border between two atoms of one element moves easily. So a species' gain of Bader electrons overstates what the hole draws from the slab, most of all where its atom is bonded to the surface. A bond here is a distance within about 0.4 Å of the sum of two covalent radii.", "scale": "The calculation gives only differences, so each functional is made to match one measured line of each element, which no shift depends on: Ru 3d5/2 at 280 eV from the Fermi level in ruthenium (as given by the X-Ray Data Booklet), with HSE06 made to match r²SCAN on RuCp2 gas instead; C 1s at 290.84 eV in CH4 gas (as given by Wang and Chong, 2025); Si 2p3/2 at 107.1 eV in SiH4 gas (our estimate from the 107.3 eV that Ozaki et al., 2016 give for Si 2p, which we take for the doublet's centre); Ge 3d5/2 at 36.85 eV in GeH4 gas (our estimate from the unresolved doublet's 36.9 eV in Perry and Jolly, 1973, on a later calibration). ", "known_errors": "Our lab check was on bare and ended faces of Si, Ge, diamond and SiC, small organic molecules on Si and Ge, and bare III–V faces. r²SCAN missed 31 measured shifts between two lines of one element in one sample by 0.12 eV on average, or 25% of their mean size (HSE06 by 0.12 eV and PBEsol by 0.14 eV), and by 0.6 at most, and had the right sign in 24 of the 25 of 0.2 eV or more. It missed 6 distances between lines of unlike elements by 0.17 eV on average, or 0.06% (HSE06 by 0.16 eV and PBEsol by 0.24 eV), and by 0.3 at most. In a change of those from one species or surface to another it missed by 0.23 eV, or 25% of the changes' mean size. That met our own marks. It had no case like this one, with such a species on this sort of substrate, so these values' errors may be larger. A transition metal's own line in a compound is less sure: r²SCAN missed 6 measured shifts of Ti, Cr, Fe and Co between gases by 0.45 eV on average, or 18% (HSE06 by 0.30 eV). The scale of Ru is set in a metallic crystal, and carries over to other materials less well. On such scales r²SCAN's binding energies of gases were off from measurements by -0.1 to +0.1 eV for Sn, -1.2 to -0.3 eV for Ti, -1.1 to -0.3 eV for Cr, +0.3 to +0.4 eV for Fe and +0.2 to +0.9 eV for Co (at most 0.3%), and no other element was tested. A distance between such a line and another element's has that error too, and shifts between like compounds should be surer. On the molecules by which we chose the PAW files, r²SCAN's shifts differed on average from those of all-electron PySCF, whose whole core relaxes, by 0.34 eV for Ru (5%; 3 molecules; 0.07 eV in the final-state part alone), 0.05 eV for C (1%; 10 molecules; 0.03 eV in the final-state part alone), 0.18 eV for Si (7%; 6 molecules; 0.11 eV in the final-state part alone) and 0.04 eV for Ge (1%; 5 molecules; 0.10 eV in the final-state part alone). In tests on a few insulators and semiconductors, a line moved by 0.03 eV on average and 0.16 at most with the holes twice as far apart, at the same coverage (21 holes, in PBEsol); by 0.03 eV on average and 0.10 at most with a thicker slab (9 holes, in PBEsol); by 0.01 eV on average and 0.08 at most with a finer k-mesh (15 holes, in PBEsol); by 0.03 eV on average and 0.13 at most with a cutoff of 600 eV and exact projectors (9 holes, in r²SCAN). Between our thin slabs of one compound, the distance of the substrate's own lines from each other varies by up to about 0.4 eV (0.7 in SrTiO₃). No shift of a surface species from a free molecule was checked against measurements, and such a one also has the error of the face's vacuum level. The lines are for this coverage, and include the field of the species in the other cells. In three PBEsol tests outside metals, a quarter of the coverage moved a line by 0.14 to 0.37 eV, or 14 to 27% of the species' change to the vacuum level. A line also depends on its structure: bonds 0.02 Å shorter moved one molecule's Hf 4f by 0.22 eV.", "doubts_on_the_structure": ["It counts as whole, but has 2 Ru–C bonds stretched by over 18%, and so has gone part of the way to a reaction."], "substrate": {"about": "Its own lines are of a hole on one atom near the clean slab's middle, which is only 4 Å under its outermost atoms, moved by their initial-state shifts to the mean of that element's atoms there.", "binding_energy_eV": {"Si 2p3/2": {"r²SCAN": 104.21, "HSE06": 104.23, "PBEsol": 104.29}, "Ge 3d5/2": {"r²SCAN": 33.92, "HSE06": 33.94, "PBEsol": 33.93}}, "standard_deviation_of_those_atoms'_levels_in_r²SCAN_eV": {"Si": 0.13, "Ge": 0.08}, "electronic_permittivity_in_the_slab's_middle_in_r²SCAN": 13.8, "change_of_the_vacuum_level_from_the_clean_face's_in_r²SCAN_eV": -1.38}, "lines": [{"line": "Ru 3d5/2", "atom": "Ru1", "which_is": "Ru in RuCp2, bonded to 8 C, and to Si and Ge of the surface", "atoms_like_it_with_itself": 1, "bond_lengths_ang": {"C": "2.11 to 2.28", "surface Si": [2.5], "surface Ge": [2.57]}, "height_over_the_clean_face's_outermost_heavy_atom_ang": 1.6, "binding_energy_eV": {"r²SCAN": 285.51, "HSE06": 285.45, "PBEsol": 285.31}, "shifts": [{"from": "free RuCp2's Ru bonded to 10 C", "eV": {"r²SCAN": -0.25, "HSE06": -0.31, "PBEsol": -0.41}, "initial-state_part_in_r²SCAN_eV": 2.13, "final-state_part_in_r²SCAN_eV": -2.38}], "in_r²SCAN": {"bader_charge_without_and_with_the_hole_e": [0.28, -0.03], "species'_gain_of_bader_electrons_with_the_hole": 0.65, "correction_for_the_hole's_images_already_included_eV": 2.55}}, {"line": "C 1s", "atom": "C2", "which_is": "C in RuCp2, bonded to H and 2 C, and to Si of the surface", "atoms_like_it_with_itself": 1, "bond_lengths_ang": {"H": [1.1], "C": [1.52, 1.58], "surface Si": [1.95]}, "height_over_the_clean_face's_outermost_heavy_atom_ang": 1.2, "binding_energy_eV": {"r²SCAN": 289.25, "HSE06": 289.28, "PBEsol": 289.31}, "shifts": [{"from": "free RuCp2's C bonded to H, 2 C and Ru", "eV": {"r²SCAN": -0.84, "HSE06": -0.89, "PBEsol": -0.91}, "initial-state_part_in_r²SCAN_eV": 1.09, "final-state_part_in_r²SCAN_eV": -1.93}], "in_r²SCAN": {"bader_charge_without_and_with_the_hole_e": [-0.55, -1.25], "species'_gain_of_bader_electrons_with_the_hole": 0.43, "correction_for_the_hole's_images_already_included_eV": 2.58}}, {"line": "C 1s", "atom": "C3", "which_is": "C in RuCp2, bonded to H and 2 C, and to Ge of the surface", "atoms_like_it_with_itself": 1, "bond_lengths_ang": {"H": [1.1], "C": [1.51, 1.58], "surface Ge": [2.02]}, "height_over_the_clean_face's_outermost_heavy_atom_ang": 1.3, "binding_energy_eV": {"r²SCAN": 289.24, "HSE06": 289.28, "PBEsol": 289.31}, "shifts": [{"from": "free RuCp2's C bonded to H, 2 C and Ru", "eV": {"r²SCAN": -0.84, "HSE06": -0.89, "PBEsol": -0.91}, "initial-state_part_in_r²SCAN_eV": 1.23, "final-state_part_in_r²SCAN_eV": -2.07}], "in_r²SCAN": {"bader_charge_without_and_with_the_hole_e": [-0.24, -1.09], "species'_gain_of_bader_electrons_with_the_hole": 0.55, "correction_for_the_hole's_images_already_included_eV": 2.58}}, {"line": "C 1s", "atom": "C4", "which_is": "C in RuCp2, bonded to H, 2 C and Ru", "atoms_like_it_with_itself": 8, "bond_lengths_ang": {"H": [1.08], "C": [1.42, 1.43], "Ru": [2.25]}, "height_over_the_clean_face's_outermost_heavy_atom_ang": 2.6, "doubt": "Its energy was slow to settle, probably as electrons drifted into a level that the hole pulls down. So every functional's value may include some or all of that transfer, and a measured line may be split, or lie higher. ", "binding_energy_eV": {"r²SCAN": 290.07, "HSE06": 290.14, "PBEsol": 290.07}, "shifts": [{"from": "free RuCp2's C bonded to H, 2 C and Ru", "eV": {"r²SCAN": -0.01, "HSE06": -0.03, "PBEsol": -0.15}, "initial-state_part_in_r²SCAN_eV": 1.79, "final-state_part_in_r²SCAN_eV": -1.8}], "in_r²SCAN": {"bader_charge_without_and_with_the_hole_e": [-0.1, -1.23], "species'_gain_of_bader_electrons_with_the_hole": 0.41, "range_of_the_like_atoms'_initial-state_shifts_from_this_one_eV": [-0.34, 0.16], "correction_for_the_hole's_images_already_included_eV": 2.75}}, {"line": "Si 2p3/2", "atom": "Si5", "which_is": "surface Si bonded to Si and 2 Ge, and to C of the species", "atoms_like_it_with_itself": 1, "bond_lengths_ang": {"Si": [2.32], "Ge": [2.42, 2.46], "species C": [1.95]}, "height_over_the_clean_face's_outermost_heavy_atom_ang": -0.5, "binding_energy_eV": {"r²SCAN": 104.16, "HSE06": 104.19, "PBEsol": 104.25}, "shifts": [{"from": "the substrate's own line", "eV": {"r²SCAN": -0.05, "HSE06": -0.03, "PBEsol": -0.05}, "initial-state_part_in_r²SCAN_eV": -0.12, "final-state_part_in_r²SCAN_eV": 0.07}], "in_r²SCAN": {"bader_charge_without_and_with_the_hole_e": [0.76, -0.38], "correction_for_the_hole's_images_already_included_eV": 2.41}}, {"line": "Ge 3d5/2", "atom": "Ge6", "which_is": "surface Ge bonded to 3 Si, and to C of the species", "atoms_like_it_with_itself": 1, "bond_lengths_ang": {"Si": [2.37, 2.41, 2.43], "species C": [2.02]}, "height_over_the_clean_face's_outermost_heavy_atom_ang": -0.5, "binding_energy_eV": {"r²SCAN": 33.89, "HSE06": 33.94, "PBEsol": 33.9}, "shifts": [{"from": "the substrate's own line", "eV": {"r²SCAN": -0.02, "HSE06": 0.0, "PBEsol": -0.02}, "initial-state_part_in_r²SCAN_eV": -0.11, "final-state_part_in_r²SCAN_eV": 0.09}], "in_r²SCAN": {"bader_charge_without_and_with_the_hole_e": [0.04, -0.55], "correction_for_the_hole's_images_already_included_eV": 2.42}}, {"line": "Ge 3d5/2", "atom": "Ge7", "which_is": "surface Ge bonded to Si and 2 Ge, and to Ru of the species", "atoms_like_it_with_itself": 1, "bond_lengths_ang": {"Si": [2.42], "Ge": [2.42, 2.54], "species Ru": [2.57]}, "height_over_the_clean_face's_outermost_heavy_atom_ang": -0.4, "binding_energy_eV": {"r²SCAN": 33.77, "HSE06": 33.82, "PBEsol": 33.82}, "shifts": [{"from": "the substrate's own line", "eV": {"r²SCAN": -0.15, "HSE06": -0.12, "PBEsol": -0.11}, "initial-state_part_in_r²SCAN_eV": -0.06, "final-state_part_in_r²SCAN_eV": -0.09}], "in_r²SCAN": {"bader_charge_without_and_with_the_hole_e": [0.04, -0.4], "correction_for_the_hole's_images_already_included_eV": 2.43}}, {"line": "Si 2p3/2", "atom": "Si8", "which_is": "surface Si bonded to 3 Ge, and to Ru of the species", "atoms_like_it_with_itself": 1, "bond_lengths_ang": {"Ge": [2.38, 2.41, 2.5], "species Ru": [2.5]}, "height_over_the_clean_face's_outermost_heavy_atom_ang": -0.4, "binding_energy_eV": {"r²SCAN": 104.13, "HSE06": 104.17, "PBEsol": 104.27}, "shifts": [{"from": "the substrate's own line", "eV": {"r²SCAN": -0.08, "HSE06": -0.06, "PBEsol": -0.02}, "initial-state_part_in_r²SCAN_eV": 0.04, "final-state_part_in_r²SCAN_eV": -0.12}], "in_r²SCAN": {"bader_charge_without_and_with_the_hole_e": [0.43, -0.45], "correction_for_the_hole's_images_already_included_eV": 2.42}}], "agreement_of_the_functionals": {"shifts_whose_sign_they_agree_on": 4, "shifts_whose_sign_they_disagree_on": 0, "other_shifts_within_0.1_eV_of_zero_in_one_or_more": 4, "their_mean_span": "0.07 eV, or 26% of the shifts' mean size"}, "clean_face's_top_atoms'_binding_energies_in_r²SCAN_eV": ["Ge bonded to Si and 2 Ge, 0.0 Å deep: 33.40", "Si bonded to 3 Ge, 0.9 Å deep: 104.36", "Ge bonded to 2 Si and Ge, 0.0 Å deep: 33.38", "Ge bonded to 3 Si, 0.1 Å deep: 33.32", "Si bonded to Si and 2 Ge, 0.9 Å deep: 104.31", "Si bonded to 2 Si and Ge, 0.9 Å deep: 104.28", "Ge bonded to Si and 3 Ge, 1.5 Å deep: 33.81", "Si bonded to Si and 3 Ge, 1.6 Å deep: 104.17"], "structure": {"about": "In Å, with z along the outward normal. The atoms with lines are numbered, and the rest of the species and the slab's nearest atoms follow.", "cell_ang": [[11.067, 0.0, 0.0], [0.0, 11.067, 0.0], [0.0, 0.0, 24.0]], "atoms": ["Ru1 0.00 0.00 0.00", "C2 -2.73 1.51 -0.36", "C3 -1.64 2.64 -0.33", "C4 1.98 -0.31 1.02", "Si5 -3.19 0.73 -2.09", "Ge6 -0.78 3.08 -2.11", "Ge7 -1.38 -0.87 -1.98", "Si8 0.86 1.32 -1.94", "C 2.04 -0.89 -0.29", "C 1.08 -1.94 -0.34", "C 0.43 -2.01 0.93", "C 1.01 -1.03 1.77", "H 2.61 0.49 1.38", "H 2.73 -0.62 -1.07", "H 0.91 -2.59 -1.18", "H -0.34 -2.73 1.20", "H 0.74 -0.84 2.80", "C -0.59 2.10 0.62", "C -1.16 1.06 1.41", "C -2.15 0.46 0.58", "H 0.20 2.74 0.98", "H -0.91 0.80 2.43", "H -2.76 -0.37 0.91", "H -3.65 1.90 0.08", "H -2.07 3.56 0.08", "Si -2.45 2.32 -3.60", "Ge 0.29 -0.26 -3.63", "Si 0.27 5.05 -3.07", "Ge -5.16 -0.44 -2.98", "Ge 2.89 2.40 -2.94", "Ge -2.36 -3.00 -2.97", "Ge -6.17 -2.33 -1.61", "Si 3.21 7.89 -3.25", "Si 2.39 5.84 -2.46", "Ge 1.64 3.72 -4.61", "Ge -3.81 -1.70 -4.61", "Si -1.12 1.03 -5.01"]}, "run_times": ["the ground state of a slab in VASP, in PBEsol and then r²SCAN, with its answer to a field (93 atoms): 813 s on 16 vCPUs (Intel Xeon).", "the ground state of a slab in VASP, in PBEsol and then r²SCAN and then HSE06 (93 atoms): 1,490 s on 16 vCPUs (AMD EPYC).", "a core hole of a slab in VASP, in PBEsol and then r²SCAN, 8 runs (93 atoms): 350 to 665 s each on 16 vCPUs (AMD EPYC, Intel Xeon).", "a core hole of a slab in VASP, in PBEsol and then r²SCAN and then HSE06, 8 runs (93 atoms): 844 to 1,409 s each on 16 vCPUs (AMD EPYC, Intel Xeon)."]}